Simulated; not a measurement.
{"formula": "Ba4ZrO6", "space_group": "R-3c", "property": "lattice thermal conductivity", "of": {"temperature_K": 600}, "method": {"name": "the phonons' Boltzmann equation with three-phonon, four-phonon and isotope scattering, and wave-like tunnelling between branches, on forces from r²SCAN", "program": "The DFT code, phono3py 4.13 and FourPhonon 1.3, with our own scripts for the force constants", "known_error": "In our test of r²SCAN near 300 K on 7 crystals with such strongly damped phonons, it was typically a factor of 1.4 from the measured value, and mostly too low."}, "notes": ["The crystal is taken as perfectly ordered, and any mixing of its elements on one kind of site, as in a solid solution, would usually lower the conductivity, and greatly if their masses differ widely.", "The conductivity is a mean over directions, for the perfect lattice as it is at 0 K, whether or not that survives to this temperature.", "The force constants were fitted to the forces in 64 randomly displaced supercells, with Born charges found by perturbation theory with r²SCAN.", "The strongest bonds set the cubic forces' share, which says little of a loosely held atom.", "The carriers' medians are weighted by the heat that each mode carries, and that of the free path needn't be the product of the other two. These medians follow whichever modes still carry the heat, so more scattering can raise them.", "Branches are counted from the lowest at each wavevector.", "The phonons' mesh has 375 wavevectors, and a listed mode's share of the heat is that of all its equivalent wavevectors together. The modes nearest Γ also stand for the longer waves that the mesh misses, so their shares, and those of the lowest frequencies, depend on the mesh. The four-phonon rates are sampled at random, so the lifetime and share of a mode that is scattered mostly that way can be far off.", "Tunnelling between branches is in the conductivity, and is left out of the shares of the heat and of the medians.", "The grains' walls are taken to scatter every phonon. The values by axis within one grain have the bulk crystal's tunnelling.", "An element's sites are numbered in the order in which the structure lists them.", "Wavevectors q are in the reciprocal axes of the conventional cell.", "The remaining notes are on the crystal's structure and ground state.", "The gap in r²SCAN is typically 20 to 30% too narrow, by our tests."], "caution": "Some of these results are doubtful; see the notes after them.", "values": {"conductivity_W_per_m_K": 1.3, "conductivity_by_axis_W_per_m_K": {"a": 1.1, "b": 1.1, "c": 1.6}, "isotopically_pure_conductivity_W_per_m_K": 1.3, "conductivity_in_100_nm_grains_W_per_m_K": 1.2, "conductivity_by_axis_within_one_100_nm_grain_W_per_m_K": {"a": 0.99, "b": 0.99, "c": 1.5}, "frequency_below_which_heat_is_carried_in_100_nm_grains_cm-1": {"50%": 56, "90%": 227}, "percent_of_heat_by_the_lowest_three_branches_in_100_nm_grains": 49, "lattice_thermal_diffusivity_mm2_per_s": 0.58, "isochoric_heat_capacity_MJ_per_m3_K": 2.18, "heat_carriers": {"median_free_path_nm": 5.1, "median_speed_km_per_s": 2.2, "median_lifetime_ps": 2.7, "percent_of_heat_capacity_that_carries_half_the_heat": 1.1}, "frequency_below_which_heat_is_carried_cm-1": {"50%": 46, "90%": 208}, "percent_of_heat_by_frequency_cm-1": {"0 to 50": 52, "50 to 100": 20, "100 to 150": 11, "150 to 200": 4, "200 to 250": 4, "250 to 300": 1, "300 to 350": 2, "350 to 400": 2, "over 400": 4}, "percent_of_heat_by_branch": {"1": 19, "2": 21, "3": 15, "4": 1, "5": 4, "6": 1, "7 to 66": 39}, "modes_that_carry_the_most_heat": [{"branch": 1, "at": "q = (1/5, 0, 0)", "equivalent_wavevectors": 6, "frequency_cm-1": 17, "speed_km_per_s": 2.3, "lifetime_ps": 22, "percent_of_heat": 5.0}, {"branch": 3, "at": "q = (1/5, 0, 0)", "equivalent_wavevectors": 6, "frequency_cm-1": 33, "speed_km_per_s": 4.2, "lifetime_ps": 6.3, "percent_of_heat": 4.9}, {"branch": 2, "at": "q = (1/5, 0, 1/5)", "equivalent_wavevectors": 6, "frequency_cm-1": 26, "speed_km_per_s": 2.7, "lifetime_ps": 14, "percent_of_heat": 3.3}, {"branch": 2, "at": "q = (0, 1/5, 1/5)", "equivalent_wavevectors": 6, "frequency_cm-1": 25, "speed_km_per_s": 2.5, "lifetime_ps": 15, "percent_of_heat": 3.2}, {"branch": 3, "at": "q = (0, 0, 1/5)", "equivalent_wavevectors": 2, "frequency_cm-1": 28, "speed_km_per_s": 5.1, "lifetime_ps": 12, "percent_of_heat": 3.1}, {"branch": 2, "at": "q = (1/5, 0, 0)", "equivalent_wavevectors": 6, "frequency_cm-1": 17, "speed_km_per_s": 2.3, "lifetime_ps": 11, "percent_of_heat": 2.6}, {"branch": 1, "at": "q = (0, 1/5, 1/5)", "equivalent_wavevectors": 6, "frequency_cm-1": 21, "speed_km_per_s": 2.3, "lifetime_ps": 13, "percent_of_heat": 2.5}, {"branch": 3, "at": "q = (1/5, 0, 1/5)", "equivalent_wavevectors": 6, "frequency_cm-1": 41, "speed_km_per_s": 4.1, "lifetime_ps": 3.9, "percent_of_heat": 2.2}], "heat_capacity_weighted_anharmonic_linewidth_percent_of_frequency": 7.5, "cubic_forces_at_classical_thermal_displacements_percent_of_harmonic": 23, "four_phonon_percent_of_heat_carrying_phonons_scattering": 18, "tunnelling_percent_of_conductivity": 40}, "structure": {"cell": {"a": 10.412, "c": 12.926}, "sites": [["Ba", "6a", 0, 0, 0.25], ["Ba", "18e", 0.3611, 0, 0.25], ["Zr", "6b", 0, 0, 0], ["O", "36f", 0.0234, 0.1772, 0.4036]], "relaxed_in": "r²SCAN", "starting_structure": "a calculated one from the Materials Project"}, "ground_state": {"method": "r²SCAN", "program": "dft", "energy_above_hull_meV_per_atom": 53, "magnetic_order": "none"}, "notes_on_the_results": {"notes": ["The conductivity would be 14% higher without four-phonon scattering, and unchanged in the relaxation-time approximation.", "Our own correction for the longest sound waves, which phono3py's mesh samples poorly, gives 8% of the conductivity.", "Tunnelling isn't calculated again for the mean values without four-phonon scattering, with one isotope of each element and in grains, but is held at 0.50 W/(m K).", "By the fitted force constants, the lowest optical mode at Γ is 47 cm⁻¹, moving the atoms mostly perpendicular to c, with 90% of its kinetic energy on Ba (69% on Ba1 and 21% on Ba2); and the lowest mode of the waves that double the cell, at q = (1/2, 0, 1/2), is 40 cm⁻¹, moving the atoms mostly perpendicular to c, with 89% of its kinetic energy on Ba (49% on Ba2 and 40% on Ba1).", "At 600 K its phonons are strongly damped. Heat then also shifts their frequencies, which is left out, and can change the value by a third or more.", "A separate calculation of its harmonic spectrum, by frozen waves, found no imaginary mode at its own wavevectors."]}, "run_times": {"this_property": ["Drawing of randomly displaced supercells: 2 s on 4 vCPUs (AMD EPYC).", "r²SCAN single point, 68 runs: from 7 s (66 atoms, 4 k-points) to 33 s (110 atoms, 4 k-points) on 16 vCPUs (AMD EPYC), summing to 19 min.", "r²SCAN DFPT permittivity and Born charges with their ground state (22 atoms, 3×3×3 k-mesh, further k-points of its own for the field's response): 17 s on 16 vCPUs (AMD EPYC).", "phono3py and FourPhonon, phonon Boltzmann transport with three-phonon scattering and randomly sampled four-phonon processes, after a fit of force constants to given forces (22 atoms, 375 three-phonon q-points): 4.7 min on 16 vCPUs (Intel Xeon).", "Together these used 6.4 vCPU-hours."]}}